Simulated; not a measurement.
{"formula": "K3PuSb2Te6", "space_group": "C2/m", "property": "effective masses", "method": {"name": "r²SCAN+rVV10 without spin–orbit coupling or phonons, as the bare bands' conductivity masses, averaged over each edge's carriers at 300 K", "program": "The DFT code and BoltzTraP2 26.3.1"}, "notes": ["A carrier's mass is the harmonic mean over directions.", "The distance to the next band is the least at one k-point, among the states within 0.1 eV of the edge.", "The moments are held in their order, which a real crystal may have lost at 300 K. Another order, even of nearly the same energy, can halve or double a heavy mass.", "Values are capped at 50 mₑ. A heavier mass is only rough, and the interpolation's noise can make it far too light.", "In reality an actinide's 5f bands are much changed by spin–orbit coupling and by correlation, which are left out, so the figures for any edge that is made of them are only a rough guide.", "The remaining notes are on the crystal's structure and ground state.", "A partly filled 5f shell has several states in r²SCAN, and a calculation can end in one that is up to 0.1 eV per atom above the lowest, with another gap and another ranking of the magnetic orders.", "Spin–orbit coupling, which is left out, splits the 5f bands of plutonium, and may change the band gap markedly.", "With moments on an open 5f shell, the gap in r²SCAN+rVV10 was typically one to two thirds of HSE06's in our tests, both without spin–orbit coupling, which may narrow them.", "r²SCAN+rVV10 can choose the wrong magnetic order, or give one to a crystal that really has none."], "caution": "Some of these results are doubtful; see the notes after them.", "values": {"electron_mass_mₑ": 18, "electron_masses_by_direction_mₑ": {"along a": 9.5, "along b": 16, "normal to the ab plane": "over 50"}, "electron_density_of_states_mass_mₑ": 10, "effective_density_of_conduction_states_at_300_K_per_cm3": 7.9e+20, "distance_to_the_next_conduction_band_of_its_spin_eV": 0.0, "hole_mass_mₑ": 19, "hole_masses_by_direction_mₑ": {"along b": 8.4, "along a": 25, "normal to the ab plane": "over 50"}, "hole_density_of_states_mass_mₑ": 13, "effective_density_of_valence_states_at_300_K_per_cm3": 1.2e+21, "distance_to_the_next_valence_band_of_its_spin_eV": 0.0}, "structure": {"cell": {"a": 7.808, "b": 13.526, "c": 8.52, "beta": 107.91}, "sites": [["K", "2a", 0, 0, 0], ["K", "4g", 0, 0.334, 0], ["Pu", "2d", 0, 0.5, 0.5], ["Sb", "4h", 0, 0.1672, 0.5], ["Te", "4i", 0.2305, 0, 0.7118], ["Te", "8j", 0.2399, 0.3303, 0.71]], "relaxed_in": "r²SCAN+rVV10", "starting_structure": "a calculated one from the Alexandria database"}, "ground_state": {"method": "r²SCAN+rVV10", "program": "dft", "energy_above_hull_meV_per_atom": 4, "magnetic_order": "antiferromagnetic", "kind_of_order_is_decided_in_this_method": false}, "notes_on_the_results": {"notes": ["Electrons: 9.46 mₑ along a, 16.2 along b and 450 normal to the ab plane, with a harmonic mean of 17.7. Their density-of-states mass, with all bands and valleys, is 9.98 mₑ. At the edge's own wavevector, the next band of its spin lies 0.07 eV higher. Among the states within 0.1 eV of the edge, that vertical distance falls to zero.", "Holes: 8.45 mₑ along b, 25.1 along a and 590 normal to the ab plane, with a harmonic mean of 18.8. Their density-of-states mass, with all bands and valleys, is 13.2 mₑ. At the edge's own wavevector, the next band of its spin lies 0.02 eV lower. Among the states within 0.1 eV of the edge, that vertical distance falls to zero.", "HSE06 puts a band edge in another valley, so the masses may differ from these.", "The gap of these bands, 0.97 eV, is well under HSE06's, 1.92, so their edges may be other states than the real ones, or have other shapes.", "The magnetic cell is twice as large as the crystal's primitive cell. That folds the bands, so the next band can be the same one, brought from another wavevector.", "The remaining notes are on the crystal's structure and ground state.", "The ground state's moments on plutonium are the spins alone, without the orbital moments that spin–orbit coupling brings. The real moments on plutonium, and their order, may be quite different, or they may vanish.", "The magnetic order is undecided, since the lowest states are too close to rank with confidence.", "The gap depends on the order: in r²SCAN+rVV10 and on the same k-points, another state, with a net moment of 5.0 μB per formula unit, has a gap that is 0.07 eV narrower."], "on_the_method": {"known_error": "We have no test on magnets or on bands as narrow as its electrons' and holes', whose masses depend strongly on the functional, and whose real carriers often hop as small polarons."}}, "run_times": {"this_property": ["r²SCAN+rVV10 single point with band energies, 6 runs (24 atoms, 80 k-points, spin-polarised): from 11 min (bands at 40 k-points) to 24 min (bands at 262 k-points) on 16 vCPUs (Intel Xeon), summing to 1.9 h.", "BoltzTraP2, band interpolation and Boltzmann transport (24 atoms, 18 bands, 474 irreducible k-points): 13 s on 4 vCPUs (AMD EPYC).", "Together these used 30 vCPU-hours."]}}